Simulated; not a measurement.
{"subject": "Diffusion of one Si adatom on bare WC(0001), ending in W", "series": ["Adatoms on bare WC(0001), ending in W, in which the adatom changes", "Si adatoms on bare faces of compounds and semiconductors, in which the substrate changes"], "substrate": "The cell has W₄₈C₃₆ and one adatom, in 10.07 × 10.07 Å at 120°, and is 24.0 Å high. The slab was cut from the bulk crystal, with 7 atomic layers, and W outermost on both sides. The lowest 3 are held at the bulk's places. Its lattice constants are r²SCAN+rVV10's. The clean slab was relaxed in each semilocal method, also from one random shake, which found nothing lower by over 0.02 eV.", "method": {"r²SCAN+rVV10": "Plane-wave PAW in the DFT code, with a cutoff of 450 eV (the middle of a smooth one), 3 × 3 k-points centred on Γ, Gaussian smearing of 0.15 eV extrapolated to zero, and a dipole correction. Spin is collinear, with a free moment. Each site and saddle is converged to 0.03 eV/Å on DFT's own forces, and each saddle's DFT curvature along its path is negative or nearly zero, unless a doubt says otherwise. Forces had an SCF tolerance of 1e-6 eV an atom, which is looser than the default. Each energy had the default, and the program's search for lower electronic states.", "rev-vdW-DF2": "Converged in the same way in the same cell, with a cutoff of 420 eV. Its points began at r²SCAN+rVV10's, and it had no search of its own for other sites or paths.", "RPBE": "Converged in the same way in the same cell, with a cutoff of 420 eV. Its points began at r²SCAN+rVV10's, and it had no search of its own for other sites or paths.", "search": "The learned potential PET-MAD-S v1.6.0, corrected to this case's 16 r²SCAN+rVV10 points, proposed the structures. From 6 unlike places it found 1 site and traced 2 paths between sites. Exchange with the surface's atoms isn't covered. Every energy here is DFT's, but which sites a saddle joins, and the stability of each point in other directions, rest on that corrected potential.", "left_out": "The energies have no zero-point or thermal part, and no spin–orbit coupling. The cell is neutral, and the surface has no defects but those named."}, "known_errors": ["Against 87 measured barriers on flat faces, mostly of metals, r²SCAN+rVV10's median error is 26% (0.08 eV), more often too high than too low, which misses our mark of 20%. Between cases that share an adatom or a substrate and differ by over 0.1 eV, it has the right order in 169 of 186 pairs, with a mean error of 47% of the mean difference. The measurements have errors too, and those of different laboratories sometimes differ severalfold. Only 9 of them aren't on metals (Ge(001), Si(001), TiO2(110), graphene), and there the median error is 31% (0.09 eV), or 26% in PBEsol.", "Against 26 measured adsorption energies of metal atoms, nearly all on metals, r²SCAN+rVV10's median error is 26% (0.53 eV; always guessing the measured median gives 15%), and it binds too strongly in 21. That misses our mark of 10%.", "A harder search from other starts, begun on another potential, was made for 19 random cases of this sort (4 slower ones, on the less symmetric faces above all, had not ended, and may do worse). It changed 1 of 18 barriers by over 0.03 eV (+0.12 eV), and 3 more had a value in only one of the searches. Rearranged structures are only met by chance, and it met one over 0.1 eV below the usual search's lowest in 4 of those cases. In one its lowest site was 0.1 eV (3%) lower.", "Thicker or wider slabs of this sort weren't tried with an adatom."], "meanings": "An adsorption energy is from the clean slab and the free atom, and is negative where the atom binds. A barrier for hopping is the highest saddle on the lowest route that was found from the adatom's lowest site to a copy of it, less that site's energy. A structure counts as rearranged, and not as a site, if an atom of the slab has left its place, or if the adatom lies over 2 Å below where it would touch the slab from above (by covalent radii).", "energies_eV": {"barrier for hopping, in the easiest direction": {"r²SCAN+rVV10": 0.381, "rev-vdW-DF2": 0.417, "RPBE": 0.395}, "adsorption energy": {"r²SCAN+rVV10": -5.15, "rev-vdW-DF2": -5.024, "RPBE": -4.514}}, "agreement_between_methods": ["The barrier for hopping spans 0.036 eV among these 3 methods, or 9% of their mean size.", "The adsorption energy spans 0.636 eV among these 3 methods, or 13% of their mean size.", "They agree on the sign of each energy that more than one of them gives."], "rates_per_second": {"about": "At 25, 100, 250 and 400 °C, for crossing one copy of that saddle from the site that its barrier counts from, by transition-state theory with no tunnelling or recrossing. Every method takes r²SCAN+rVV10's prefactors, which treat the adatom alone, on a held slab, as a quantum harmonic oscillator. The prefactors haven't been checked against measurements, and an error of 0.1 eV in a barrier changes a rate 49-fold at 25 °C and 5.6-fold at 400 °C.", "hopping, in the easiest direction": {"prefactor": "4.4e12, 4.4e12, 4.3e12, 4.3e12 (from vibrations of 2.9, 7.7 and 10.3 THz at the site, and 5.7 and 9.7 THz across the saddle)", "r²SCAN+rVV10": "1.6e6, 3.1e7, 9.1e8, 6.0e9", "rev-vdW-DF2": "4.0e5, 1.0e7, 4.1e8, 3.2e9", "RPBE": "9.3e5, 2.0e7, 6.7e8, 4.7e9", "fastest_over_slowest": "4.1, 3.1, 2.2, 1.9"}}, "routes_in_r²SCAN+rVV10": {"barrier for hopping, in the easiest direction": "Routes of this height span the whole plane. On the corrected potential one of them has 2 moves, of 1.9 and 1.0 Å, and advances by (0.0, 2.9) Å."}, "sites_and_saddles_in_r²SCAN+rVV10": {"lowest site": {"nearest_neighbours_A": "2 W at 2.44", "height_over_the_clean_slab's_outermost_atom_A": 1.92, "most_displaced_atom_of_the_slab": "W, by 0.09 Å", "adatom's_Bader_charge_e": -0.27, "adatom's_Hirshfeld_moment_muB": 0.0, "change_in_the_work_function_eV": 0.17, "atoms_around_the_adatom_A": "Si 0.00 0.00 0.00; W 0.27 1.53 -1.89; W 0.27 -1.53 -1.89; W -2.25 0.00 -1.90; C -0.55 0.00 -3.25; W 2.79 0.00 -1.91; C 1.96 1.45 -3.28; C 1.96 -1.45 -3.28; W -2.24 2.91 -1.93; W -2.24 -2.91 -1.93"}, "saddle of the hop": {"energy_over_the_lowest_site_eV": 0.381, "nearest_neighbours_A": "1 W at 2.44, 2 W at 2.68", "height_over_the_clean_slab's_outermost_atom_A": 1.98, "most_displaced_atom_of_the_slab": "W, by 0.06 Å", "adatom's_Bader_charge_e": -0.35, "adatom's_Hirshfeld_moment_muB": 0.21, "cell's_moment_muB": 0.88, "change_in_the_work_function_eV": 0.04, "adatom's_rough_share_of_the_motion_along_the_path": 0.91, "atoms_around_the_adatom_A": "Si 0.00 0.00 0.00; W -0.74 1.28 -1.94; W 1.82 -0.26 -1.94; W -0.68 -1.71 -1.94; C 0.97 1.22 -3.31; C -1.54 -0.23 -3.31; W 1.82 2.69 -1.98; W -3.24 -0.23 -1.98; C 0.97 -1.69 -3.33; W 1.81 -3.14 -1.99"}}, "clean_surface": {"work_function_eV": {"r²SCAN+rVV10": 5.18, "rev-vdW-DF2": 5.11, "RPBE": 4.81}, "top_layer's_d_band_centre_from_the_Fermi_level_eV": {"r²SCAN+rVV10": {"W": 0.45}}}, "free_atom": {"moment_muB": {"r²SCAN+rVV10": 2.0, "rev-vdW-DF2": 2.0, "RPBE": 2.0}}, "run_times": ["r²SCAN+rVV10 relaxation of a clean slab (84 atoms): 477 s on 16 vCPUs (Intel Xeon).", "search for sites and paths on the learned potential PET-MAD-S v1.6.0 (85 atoms): 91 s on 8 vCPUs (AMD EPYC).", "r²SCAN+rVV10 single points that steer the search in the DFT code, 2 runs (85 atoms): 9 to 15 s each on one H100.", "search for sites and paths on the learned potential PET-MAD-S v1.6.0, corrected to the DFT points so far, 2 runs (85 atoms): 194 to 276 s each on 8 vCPUs (AMD EPYC).", "r²SCAN+rVV10 points that settle a minimum, and its search for lower states, in the DFT code, 2 runs (85 atoms): 44 to 48 s each on one H100.", "r²SCAN+rVV10 points that settle a saddle, and its search for lower states, in the DFT code (85 atoms): 114 s on one H100.", "r²SCAN+rVV10 single point of a clean slab, with the search for lower states, in the DFT code (84 atoms): 567 s on 16 vCPUs (AMD EPYC).", "r²SCAN+rVV10 states of a free atom in the DFT code (1 atoms): 172 s on 8 vCPUs (AMD EPYC).", "r²SCAN+rVV10 single points for the adatom's vibrations in the DFT code, 2 runs (85 atoms): 20 to 32 s each on one H100.", "rev-vdW-DF2 relaxation of a clean slab, 2 runs (84 atoms): 36 to 369 s each on 16 vCPUs (AMD EPYC).", "rev-vdW-DF2 single point of a clean slab, with the search for lower states, in the DFT code (84 atoms): 295 s on 16 vCPUs (AMD EPYC).", "rev-vdW-DF2 states of a free atom in the DFT code (1 atoms): 184 s on 8 vCPUs (AMD EPYC).", "rev-vdW-DF2 points that settle a saddle, and its search for lower states, in the DFT code (85 atoms): 46 s on one H100.", "rev-vdW-DF2 points that settle a minimum, and its search for lower states, in the DFT code (85 atoms): 43 s on one H100.", "RPBE relaxation of a clean slab, 2 runs (84 atoms): 22 to 275 s each on 16 vCPUs (AMD EPYC).", "RPBE single point of a clean slab, with the search for lower states, in the DFT code (84 atoms): 259 s on 16 vCPUs (AMD EPYC).", "RPBE states of a free atom in the DFT code (1 atoms): 31 s on 8 vCPUs (AMD EPYC).", "RPBE points that settle a saddle, and its search for lower states, in the DFT code (85 atoms): 44 s on one H100.", "RPBE points that settle a minimum, and its search for lower states, in the DFT code (85 atoms): 37 s on one H100."]}